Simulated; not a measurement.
{"formula": "Fe2BeSi", "space_group": "I4/mmm", "property": "vacancy", "of": {"defect": "Fe vacancy", "charge": 0}, "method": {"name": "r²SCAN supercell, relaxed in a fixed cell", "program": "dft", "known_error": "In 25 pure metals the vacancy's energy was 0.3 eV from the measured one on average and up to 1.1 eV off; no alloy or metallic compound was checked, and of magnetic compounds only two oxides, whose O vacancies were 0.3 and 0.9 eV too high."}, "notes": ["The remaining notes are on the crystal's structure and ground state.", "r²SCAN puts the magnetic metals Cr, Fe and Co too low in energy beside many of their compounds, so one that has been made can seem unstable, most of all where that element is among its competing phases.", "r²SCAN can give a metal moments that are too large, or that the real one lacks, and can choose the wrong order."], "caution": "The crystal's structure or ground state is in some doubt; see the notes after the results.", "structure": {"cell": {"a": 3.932, "c": 5.12}, "sites": [["Fe", "4d", 0, 0.5, 0.25], ["Be", "2a", 0, 0, 0], ["Si", "2b", 0, 0, 0.5]], "relaxed_in": "r²SCAN", "starting_structure": "a calculated one from the Materials Project"}, "values": {"formation_energy_with_its_atom_put_in_its_element_eV": null, "element_as": null, "change_of_net_moment_muB": null}, "ground_state": {"method": "r²SCAN", "program": "dft", "energy_above_hull_meV_per_atom": 72, "magnetic_order": "antiferromagnetic"}, "notes_on_the_results": {"notes": ["Its energy isn't settled. It changes the moments of atoms over 5.1 Å away by up to 0.8 μB, so the supercell has left the crystal's magnetic state. In a supercell of 64 atoms that repeats every 9.4 Å, the calculation gave 0.37 eV for the vacancy, against ferromagnetic bcc Fe (space group Im-3m). The vacancy is set against the supercell relaxed without it, which lies 0.14 eV under the undistorted crystal. The cell's net moment changed by 1.74 μB. A lone vacancy's energy in this crystal may be very different, so nothing here counts as a value. A learned potential (PET-OMat) gave DFT its first guess.", "The remaining notes are on the crystal's structure and ground state.", "The crystal's relaxation began in space group Fm-3m with 4 atoms in the primitive cell, and didn't keep that symmetry.", "Against the structure on which the magnetic orders were first compared, the lowest one's relaxation strains the crystal by up to 4.4%."]}, "run_times": {"this_property": ["The learned potential PET-OMat, relaxations of a supercell with a vacancy (63 atoms, 1 defect position): 28 s on 16 vCPUs (AMD EPYC).", "r²SCAN relaxation in a fixed cell, 2 runs (3×3×3 k-mesh, spin-polarised): 99 s (63 atoms, 6 steps) and 2.9 min (64 atoms, 8 steps) on 16 vCPUs (Intel Xeon).", "r²SCAN single point, 4 runs (spin-polarised): from 4 s (8 atoms, 1,728 k-points) to 5.5 min (64 atoms, 6×6×6 k-mesh) on 16 vCPUs, summing to 11 min.", "r²SCAN single point (8 atoms, 216 k-points, spin-polarised): 9 s on 4 vCPUs (Intel Xeon).", "Together these used 4.2 vCPU-hours.", "Its runs, timed or not, include those on the perfect crystal, but not any shared ones behind its element's energy."]}}